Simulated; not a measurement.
{"property": "adsorption energy beyond DFT", "adsorbate": "H", "adsorbate_name": "hydrogen atom", "adsorbate_formula": "H", "surface": "bare Ir(111)", "series": ["Adsorption of single atoms on bare Ir(111), changing the element", "Adsorption of H on the close-packed faces of bare metals, changing the metal"], "definition": "The energy of the slab with one adsorbate, less those of the relaxed clean slab and the free adsorbate, so that a negative one means binding. It has no zero-point, thermal or spin–orbit term.", "slab": "The slab was cut from the bulk crystal, with 4 atomic layers. The lowest 2 are held at the bulk's places. Its cell has 64 Ir, and one adsorbate on one side, which is 0.98 per nm².", "structures": "A value beyond DFT is from single points on r²SCAN+rVV10's lattice and structures, and not at its own minimum. The structure with the adsorbate is the lowest found in which it stays whole, from poses that learned potentials proposed. It is bonded to 1 Ir of the surface.", "methods": {"RPA": "Exact exchange and the RPA's correlation on PBEsol's orbitals, with PAW, cutoffs of 570 eV for the orbitals and 200 eV for the response, and the DFT code's own corrections for that cutoff and for the mesh. It takes the whole slab, without spin, in a cell 22 Å high, with a shifted 2×2 mesh, and the free adsorbate in a box, spin-polarised, with 1 unpaired electron. The slab has Fermi–Dirac smearing of 0.1 eV.", "the functionals": "Plane-wave PAW DFT, with a dipole correction and Gaussian smearing of 0.2 eV, extrapolated to none. r²SCAN+rVV10 relaxed the slabs at a cutoff of 570 eV with a shifted 2×2 mesh, and their energies are single points with a shifted 3×3 mesh. rev-vdW-DF2, vdW-DF2 and RPBE each relaxed the lowest structure and its references again, with no search of its own (so a looser form may be lower in it) and with the slab scaled to its own lattice, at 510 eV (570 for vdW-DF2). The free adsorbate is in a box, at Γ with 0.01 eV of smearing. The DFT code's cutoffs are the middle of a smooth edge, and its single points have its search for lower electronic states. The slab's runs have no spin, and that with the adsorbate was tested for a magnetic state."}, "known_errors": {"beyond DFT": "Against 14 measured energies of H, O, I, CH₃, CO and NO on late transition metals, RPA erred by 0.12 eV (6%) on average, which met our marks; r²SCAN+rVV10 erred by 0.54 eV (27%) in the same cases. In tests of convergence alone, a finer mesh or a higher response cutoff moved the RPA by 0.01 eV (1%) on average.", "the functionals": "Against 21 measured energies of atoms, CH₃, CO and NO on late transition metals, most at a higher coverage than ours, r²SCAN+rVV10 failed our check. It missed them by 0.55 eV on average (23% of their mean), always binding too strongly, and changes between like cases by 0.14 eV (38%). The other methods' errors in the energies were 20% in rev-vdW-DF2, 8% in vdW-DF2 and 8% in RPBE. For CO and NO alone r²SCAN+rVV10's error was 51%, and it put CO on another site on 4 of 5 metals where it is measured on top. Against the RPA on its own structures, on Cu, Ru, Mo and TiN, r²SCAN+rVV10 bound molecules more strongly by 0.42 eV on average (44%, in 38 cases), and atoms and radicals by 0.45 eV (12%, in 17). rev-vdW-DF2 did so by 21% and 13%. In 70 random cases, two searches that were at least as thorough as this one differed by over 0.05 eV in five (by up to 1.2 eV, or about 50%), and in a sixth only one of them found a minimum with the molecule whole. So a lower structure is missed in a few per cent or more. In 25 cases, 1.3 to 2 times the area moved the energy by 0.02 eV on average (1%), and 0.19 at most. On ten metallic faces two more held layers moved CO's and O's energies by 0.06 eV on average (2%), and by 0.13 at most. "}, "adsorption_energy_eV": {"RPA": -2.67, "r²SCAN+rVV10": -2.87, "rev-vdW-DF2": -2.86, "vdW-DF2": -2.71, "RPBE": -2.61}, "agreement": "All the methods agree on the sign.", "structure": {"about": "In Å, from the slab's nearest atom, with z along the outward normal.", "cell_ang": [[10.844, 0.0, 0.0], [-5.422, 9.391, 0.0], [0.0, 0.0, 24.0]], "adsorbate": ["H -0.01 0.01 1.59"], "nearest_atoms_of_the_slab": ["Ir 0.00 0.00 0.00", "Ir -1.36 2.36 -0.08", "Ir -2.72 0.00 -0.08", "Ir 1.36 2.36 -0.09", "Ir -1.36 -2.35 -0.09", "Ir 2.72 0.00 -0.08", "Ir 1.36 -2.36 -0.08", "Ir -1.35 0.78 -2.24", "Ir 1.35 0.78 -2.25", "Ir 0.00 -1.56 -2.25"]}, "run_times": ["the RPA on PBEsol's orbitals, in the DFT code, 2 runs (64 to 65 atoms): 160 to 178 s each on one H200.", "the RPA on PBEsol's orbitals, for the free adsorbate, in the DFT code (1 atoms): 11 s on one H100."]}